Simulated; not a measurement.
{"formula": "BaB2Se4", "space_group": "I4/m", "property": "orbital make-up of the electronic states", "method": {"name": "r²SCAN, with Löwdin's projections of the states", "program": "our DFT code", "known_error": "In our tests on 61 crystals, our DFT code and VASP agreed within 0.05 eV on a centre and 1 point on a share nine times in ten, but another choice of orbitals often changes a share by 10 to 60% of itself, and typically moves a centre by 0.1 eV, or by 0.3 for an early metal's d and 0.7 for a metal's p."}, "notes": ["Our DFT code projects the states on free atoms' orbitals, made orthogonal by Löwdin's method, and our own script averages over energy, so counts and shares are approximate.", "A shell's centre is the mean energy of the middle 80% of its filled states, over all its element's atoms, and its marks are the means around their 10% and 90% points. Its count includes its share of the bonds, so a formally empty shell has one too.", "Energies are from the valence-band top, and states are counted down to −17 eV. A shell may have gaps between its marks, so its centre is a mean and needn't be a level. Weight in a distant band can pull a mark far out, and the centre too.", "The shares of the highest filled and the lowest empty state are means over any states that are degenerate with them. Those within 0.3 eV can differ, since a flatter band nearby can outweigh that state.", "The rest of the states lies in shells that aren't named, such as most elements' outer s, or in no orbital, as between the atoms. Most metals' empty p shells aren't projected on, so their neighbours' counts and shares take in part of that weight.", "The empty d shell of Ba is projected on for the shares, and not for the counts.", "The d shell of Ba is wide enough to take in part of the neighbours' states, so its weight in the filled states can be too high.", "These states are calculated without spin–orbit coupling, which would split Ba 5p and Se 4p.", "The remaining notes are on the crystal's structure and ground state.", "The crystal lies 56 meV per atom above another structure of this formula, one built by analogy with a form of BaB₂S₄, in space group Cc.", "The gap in r²SCAN is typically 20 to 30% too narrow, by our tests."], "structure": {"cell": {"a": 7.888, "c": 5.415}, "sites": [["Ba", "2a", 0, 0, 0], ["B", "4d", 0, 0.5, 0.25], ["Se", "8h", 0.1647, 0.3882, 0]], "relaxed_in": "r²SCAN", "starting_structure": "a calculated one from the Alexandria database"}, "values": {"filled_shells": {"Ba 5p": {"electrons_per_atom": 6.0, "centre_eV": -13.12, "lower_mark_eV": -13.4, "upper_mark_eV": -12.4}, "B 2p": {"electrons_per_atom": 2.3, "centre_eV": null, "lower_mark_eV": null, "upper_mark_eV": -1.7}, "Se 4p": {"electrons_per_atom": 4.5, "centre_eV": -2.45, "lower_mark_eV": -5.9, "upper_mark_eV": -0.4}}, "shares_within_0.3_eV_of_the_valence_band_top_percent": {"Se 4p": 93, "Ba 5d": 3, "B 2p": 2, "the rest": 2}, "shares_within_0.3_eV_of_the_conduction_band_bottom_percent": {"Ba 5d": 29, "Se 4p": 22, "B 2p": 9, "the rest": 39}, "shares_of_the_highest_filled_state_percent": {"Se 4p": 97, "Ba 5d": 1, "B 2p": 1, "the rest": 2}, "shares_of_the_lowest_empty_state_percent": {"Ba 5d": 35, "Se 4p": 18, "B 2p": 9, "the rest": 38}}, "ground_state": {"method": "r²SCAN", "program": "our DFT code", "energy_above_hull_meV_per_atom": 56, "magnetic_order": "none"}, "notes_on_the_results": {"notes": ["Part of B 2p lies far down, among the s bands, which pull its lower mark down to −13.2 eV, and can pull its centre too, which comes out at −5.72 eV, so neither is given as a value.", "The highest energy at which Ba 5p holds most of the states is −12.92 eV, with no empty range between that and the next filled states."]}, "run_times": {"this_property": ["Our DFT code, r²SCAN single point with density of states, 2 runs (7 atoms, 6×6×6 k-mesh, 13×13×13 k-mesh for the density of states): 14 to 17 s each on 16 vCPUs (AMD EPYC).", "Of these, the runs added for the analysis of the shells (methods run: r²SCAN) used 4.5 vCPU-minutes.", "Of these, the runs added for the analysis of the band edges (methods run: r²SCAN) used 3.7 vCPU-minutes.", "A calculation may also rest on runs that weren't added for it."]}}